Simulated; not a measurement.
{"formula": "TiC2N6H12F6", "space_group": "C2/m", "property": "lattice thermal conductivity", "of": {"temperature_K": 600}, "method": {"name": "the phonons' Boltzmann equation with three-phonon, four-phonon and isotope scattering, and wave-like tunnelling between branches, on forces from r²SCAN+rVV10", "program": "The DFT code, phono3py 4.13 and FourPhonon 1.3, with our own scripts for the force constants", "known_error": "In our tests near 300 K, some in PBEsol, crystals that were too anharmonic for this method or had imaginary modes came out at 0.3 to 4 times the measured value."}, "notes": ["The crystal is taken as perfectly ordered, and any mixing of its elements on one kind of site, as in a solid solution, would usually lower the conductivity, and greatly if their masses differ widely.", "An element's sites are numbered in the order in which the structure lists them.", "Wavevectors q are in the reciprocal axes of the conventional cell.", "The remaining notes are on the crystal's structure and ground state.", "In a crystal of molecules, the gap in r²SCAN+rVV10 was typically 35 to 45% narrower than by G₀W₀ in our tests."], "caution": "Some of these results are doubtful; see the notes after them.", "structure": {"cell": {"a": 12.844, "b": 7.343, "c": 5.889, "beta": 114.96}, "sites": [["Ti", "2a", 0, 0, 0], ["C", "4i", 0.2736, 0, 0.7251], ["N", "4i", 0.3775, 0, 0.7266], ["N", "8j", 0.2211, 0.157, 0.7208], ["H", "8j", 0.0796, 0.3816, 0.2591], ["H", "8j", 0.1438, 0.1587, 0.7284], ["H", "8j", 0.2363, 0.2235, 0.2577], ["F", "4i", 0.1601, 0, 0.175], ["F", "8j", 0.0126, 0.1808, 0.7887]], "relaxed_in": "r²SCAN+rVV10", "starting_structure": "a calculated one from the Materials Project"}, "values": {"conductivity_W_per_m_K": null}, "ground_state": {"method": "r²SCAN+rVV10", "program": "dft", "energy_above_hull_meV_per_atom": 2, "magnetic_order": "none"}, "notes_on_the_results": {"notes": ["The conductivity isn't settled, since at 600 K the calculated widths of its phonons are on average 67.4% of their frequencies, counting none as over 100%, and we trust this perturbation theory only up to 8%. Without four-phonon scattering, whose calculated rates are unsure once they are so high, the mean width would be 9.3%. The fitted force constants give no imaginary phonon.", "Much of the heat would pass by tunnelling between modes, which this method overestimates in a crystal of weakly bound layers, chains or molecules. The solution itself came to 3.28 W/(m K), as a mean over directions. That and the figures below may be far off, and count as no values. In our tests, crystals that were too anharmonic mostly came out at 0.4 to 0.9 times their measured conductivities, but CuI at 4 times. The force constants were fitted to the forces in 70 randomly displaced supercells, with Born charges found by perturbation theory with r²SCAN.", "By direction, the solution came to 4.62 W/(m K) along a, 4.64 along b and 1.22 along c, and its principal values are 0.59, 4.62 and 4.64. The lowest lies 2° from the normal to a and b. The lowest isn't settled, since much of it is tunnelling between modes, which this method overestimates across weakly bound layers or chains. The middle principal value, 4.62, may be too high, since 98% of it is tunnelling between modes, which this method overestimates across weakly bound chains or molecules.", "The heat capacity is 3.01 MJ/(m³ K). In displacements as large as classical thermal motion's, the cubic forces are 22% of the harmonic ones. The strongest bonds set that figure, which says little of a loosely held atom. Over all the modes, most of which carry little heat, the phonons' widths are on average 67.4% of their frequencies, and would be 9.3% without four-phonon scattering. Four-phonon collisions make 65% of the scattering of those that carry the heat.", "Half of the heat is carried by phonons below 39 cm⁻¹, and nine tenths below 200, in a spectrum that reaches 3597 and whose widest gap runs from 1719 to 3417. Half is carried by free paths of over 0.82 nm, in modes that hold 0.66% of the heat capacity. Half is carried by phonons that are faster than 1.9 km/s, and half by those that live longer than 0.43 ps. These medians follow whichever modes still carry the heat, so more scattering can raise them.", "By frequency, in steps of 25 cm⁻¹ from zero, the shares of the heat are 29, 36, 11, 3, 1, 2, 4, 3, 4 and 2%, with 4% above 250. By branch, counted from the lowest at each wavevector, the first 6 carry 30, 28, 12, 7, 2 and 1%, and the other 75 together 21%.", "These are the 8 modes with the largest shares of the heat on this mesh of 210 wavevectors, each with its number of equivalent wavevectors, its frequency, speed and lifetime, and their joint share: branch 1 at q = (0, 0, 1/7), ×2, 8 cm⁻¹, 1.9 km/s, 5.1 ps, 5.8%; branch 3 at q = (1/3, 0, −1/7), ×2, 46 cm⁻¹, 4.7 km/s, 0.52 ps, 4.0%; branch 2 at q = (0, 1/5, 0), ×2, 18 cm⁻¹, 1.9 km/s, 2.3 ps, 3.0%; branch 2 at q = (1/3, 1/5, 0), ×4, 26 cm⁻¹, 2.4 km/s, 0.88 ps, 2.9%; branch 1 at q = (1/3, 0, 0), ×2, 19 cm⁻¹, 2.2 km/s, 1.7 ps, 2.8%; branch 2 at q = (1/3, 0, 0), ×2, 23 cm⁻¹, 2.3 km/s, 1.4 ps, 2.5%; branch 2 at q = (1/3, 1/5, −1/7), ×4, 28 cm⁻¹, 2.3 km/s, 0.74 ps, 2.3%; branch 1 at q = (0, 1/5, 1/7), ×4, 22 cm⁻¹, 1.9 km/s, 1.1 ps, 2.3%. The modes nearest Γ also stand for the longer waves that the mesh misses, so their shares, and those of the lowest frequencies, depend on the mesh. The four-phonon rates are sampled at random, so the lifetime and share of a mode that is scattered mostly that way can be far off.", "It would be 10% higher without four-phonon scattering, the same with one isotope of each element, and the same by relaxation times, which treat every collision as resisting the flow. Tunnelling between modes gives 97% of it, or 3.2 W/(m K), which is left out of the shares of the heat above. In grains of 100 nm, whose walls scatter every phonon, it is 3.28 W/(m K), or 100% as much. That includes 3.2 W/(m K) of tunnelling, which was calculated again with the walls' scattering added to the modes' widths. Of the heat in those grains, tunnelling aside, half is carried below 39 cm⁻¹ and nine tenths below 201, and the lowest three branches carry 69%. Tunnelling isn't calculated again for the mean values without four-phonon scattering and with one isotope of each element, but is held at 3.2 W/(m K).", "By the fitted force constants, the lowest optical mode at Γ is 50 cm⁻¹, with 82% of its kinetic energy on F (77% on F2) and 13% on N; and the lowest mode of the waves that double the cell, at q = (1/2, 1/2, 0), is 30 cm⁻¹, with 43% of its kinetic energy on F (29% on F2 and 14% on F1), 27% on N (20% on N2) and 19% on Ti. Under 40 cm⁻¹ the fit can be off by tens of cm⁻¹, and can hide a weak instability. A mode can be low because its atoms are heavy, so these shares needn't show which atom is held most loosely.", "At 600 K its phonons are strongly damped. Heat then also shifts their frequencies, which is left out, and can change the value by a third or more. The widths and the four-phonon share may be too high, and the conductivity too low, since the crystal has stiff bonds, with phonons up to 3597 cm⁻¹, and where such bonds swing, as in a molecular ion, this method can overstate four-phonon scattering. Hydrogen's zero-point motion is large, and its effect on the force constants is left out. In our test, r²SCAN gave LiH 1.5 times its measured conductivity, and NaH 3 times a pressed pellet's.", "A separate calculation of its harmonic spectrum, by frozen waves, found no imaginary mode at its own wavevectors.", "The remaining notes are on the crystal's structure and ground state.", "The crystal's relaxation began in space group Cm with 27 atoms in the primitive cell, and ended within 0.03 Å of the higher symmetry of space group C2/m."]}, "run_times": {"this_property": ["Drawing of randomly displaced supercells: 4 s on 4 vCPUs (AMD EPYC).", "r²SCAN+rVV10 single point, 74 runs: from 5 s (81 atoms, 3 k-points) to 29 s (135 atoms, 6 k-points) on 16 vCPUs (Intel Xeon), summing to 17 min.", "r²SCAN DFPT permittivity and Born charges with their ground state (27 atoms, 36 k-points, further k-points of its own for the field's response): 27 s on 16 vCPUs (Intel Xeon).", "phono3py and FourPhonon, phonon Boltzmann transport with three-phonon scattering and randomly sampled four-phonon processes, after a fit of force constants to given forces (27 atoms, 210 three-phonon q-points): 7.3 min on 16 vCPUs (AMD EPYC).", "Together these used 6.6 vCPU-hours."]}}